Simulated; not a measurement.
{"formula": "CeBiNSe2", "space_group": "P4/nmm", "property": "spin–orbit splittings at the band edges", "method": {"name": "r²SCAN with spin–orbit coupling", "program": "dft", "known_error": "In our tests on 11 semiconductors with no atom heavier than tellurium, r²SCAN's split-off energies were typically 5% under the measured ones (in Carrier and Wei, arXiv:cond-mat/0403409), while its gaps are usually too narrow, and its spin splittings have had only one test against measurement (Sakano et al., arXiv:1205.3005)."}, "notes": ["The bands, and so the gap, were made self-consistent with spin–orbit coupling, with no atom moved.", "The crystal has an inversion, which with time reversal keeps every level twofold, so no band's spins are split.", "Coordinates of k are in the reciprocal axes of the conventional cell.", "The remaining notes are on the crystal's structure and ground state.", "The ground state's two gaps alone don't show whether spin–orbit coupling has inverted the bands.", "Without spin–orbit coupling, the gap in r²SCAN+rVV10 of a compound of Pb, Bi or Po can be far wider than the real one, as it is in PbTe and Bi₂Te₃.", "With spin–orbit coupling a gap in r²SCAN+rVV10 is usually too narrow, unless the bands are inverted, so it needn't be nearer the real one than the gap without."], "caution": "Some of these results are doubtful; see the notes after them.", "structure": {"origin_choice": 2, "cell": {"a": 4.035, "c": 14.668}, "sites": [["Ce", "2c", 0.25, 0.25, 0.0755], ["Bi", "2c", 0.25, 0.25, 0.6372], ["N", "2a", 0.75, 0.25, 0], ["Se", "2c", 0.25, 0.25, 0.4002], ["Se", "2c", 0.25, 0.25, 0.8176]], "relaxed_in": "r²SCAN+rVV10", "starting_structure": "a calculated one, made by putting other elements into a structure from the Materials Project or the Crystallography Open Database and relaxing it with the learned potential PET-OMat"}, "values": {"r²SCAN_gap_without_the_coupling_eV": 0.69, "r²SCAN_gap_with_the_coupling_eV": 0.18, "valence_top_at": "Γ", "conduction_bottom_at": "near k = (0.47, 0, 0)", "valence_spin_splitting_meV": 0, "valence_spin_splitting_coefficient_α_eV_Å": 0, "conduction_spin_splitting_meV": 0, "conduction_spin_splitting_coefficient_α_eV_Å": 0}, "ground_state": {"method": "r²SCAN+rVV10", "program": "dft", "energy_above_hull_meV_per_atom": 30, "magnetic_order": "none"}, "notes_on_the_results": {"notes": ["In so narrow a gap the coupling may have inverted the bands, which this calculation doesn't check.", "Without the coupling, neither edge is a threefold level that lies clear of the other bands, so no split-off energy is given."]}, "run_times": {"this_property": ["r²SCAN single point, 2 runs (10 atoms): 9 s (36 k-points) and 14 s (243 k-points) on 4 vCPUs (Intel Xeon).", "r²SCAN single point with band energies, 5 runs (10 atoms, 128 k-points): from 11 s (bands at 6 k-points) to 42 s (bands at 80 k-points) on 4 vCPUs, summing to 2.1 min.", "r²SCAN+SOC single point with band energies (10 atoms, 64 k-points, with a search for the band edges over many further k-points): 27 s on 16 vCPUs (Intel Xeon).", "Together these used 17 vCPU-minutes."]}}